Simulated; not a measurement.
{"material": "amorphous Hf₅₆La₂₃Al₂₁ oxide", "nominal_atomic_percent": {"Al": 7.55, "Hf": 20.14, "La": 8.27, "O": 64.03}, "how_its_cells_were_made": "The learned potential PET-MAD-S 1.6 cooled 6 melts of about 100 atoms (starting temperature 4300 to 4500 K) at 95 to 99 K/ps, with its pressure corrected to DFT's, to 45% of their starting temperature, and then to 300 K in a few ps. VASP, in r²SCAN+rVV10 without spin, then relaxed each glass's atoms and volume at 0 K. Springs kept the hot anions from pairing. So fast a quench leaves more disorder than a real glass has, and the composition may really crystallise or unmix.", "cell": "Number 3 of 6. One cell's values scatter about the glass's.", "atoms_in_the_cell": {"Al": 8, "Hf": 20, "La": 8, "O": 64}, "structure": {"method": "A learned potential's quench, last relaxed in r²SCAN+rVV10 by our DFT code.", "cubic_cell_side_angstrom": 11.009, "positions_angstrom": {"Al": [[8.28, 10.99, 6.32], [2.81, 0.36, 7.14], [0.1, 7.46, 6.98], [1.72, 5.32, 8.11], [4.72, 5.97, 3.39], [0.46, 3.17, 2.53], [9.68, 1.89, 7.73], [6.42, 7.15, 1.79]], "Hf": [[7.87, 8.47, 10.47], [9.75, 6.01, 2.63], [6.46, 1.51, 4.48], [6.24, 10.65, 1.25], [1.87, 0.34, 2.47], [8.79, 4.19, 6.12], [7.27, 4.53, 3.38], [8.82, 2.27, 1.64], [5.54, 6.06, 6.54], [10.75, 1.25, 4.94], [3.61, 0.39, 10.48], [10.69, 7.04, 10.22], [1.91, 5.72, 1.91], [2.6, 8.58, 0.64], [4.64, 6.44, 9.95], [4.21, 3.27, 8.45], [8.32, 7.78, 6.83], [2.94, 7.97, 7.46], [6.94, 1.26, 9.56], [5.69, 9.69, 7.78]], "La": [[0.91, 3.1, 10.12], [2.91, 3.08, 5.37], [8.75, 9.68, 3.25], [7.56, 4.61, 9.75], [4.85, 9.3, 4.58], [0.1, 10.22, 9.01], [4.4, 3.2, 1.31], [0.98, 8.59, 4.31]], "O": [[0.41, 5.4, 9.26], [8.53, 0.8, 4.74], [3.86, 7.25, 5.89], [3.86, 1.77, 7.16], [6.12, 10.8, 3.29], [1.43, 8.21, 10.02], [10.81, 2.34, 1.06], [3.23, 2.3, 10.07], [10.71, 1.48, 9.09], [9.04, 5.02, 4.31], [1.72, 10.45, 0.6], [1.41, 6.36, 6.77], [1.17, 8.89, 6.94], [5.15, 0.14, 9.01], [3.2, 5.18, 3.37], [10.01, 7.83, 8.26], [2.81, 10.05, 3.56], [9.79, 8.93, 10.7], [6.35, 10.97, 6.12], [10.33, 2.82, 6.21], [6.15, 2.85, 8.71], [8.1, 0.85, 7.93], [5.54, 1.27, 0.25], [3.24, 6.59, 0.48], [8.64, 4.39, 1.72], [7.79, 6.61, 2.75], [7.72, 5.83, 6.7], [4.37, 9.68, 0.55], [10.09, 0.29, 6.71], [8.74, 6.56, 10.29], [2.12, 3.67, 8.0], [1.63, 0.93, 5.93], [1.97, 3.83, 1.23], [8.47, 9.35, 5.65], [7.2, 8.81, 1.49], [6.24, 8.08, 6.36], [1.47, 2.08, 3.52], [4.65, 2.22, 4.22], [4.5, 8.34, 8.78], [2.37, 10.93, 8.84], [8.88, 3.53, 8.09], [10.25, 7.9, 3.04], [5.97, 5.94, 8.51], [7.24, 10.41, 10.47], [1.92, 7.79, 2.32], [3.79, 9.87, 6.73], [5.72, 5.23, 2.08], [0.44, 4.87, 3.13], [3.35, 1.16, 1.49], [5.07, 7.62, 2.9], [5.86, 5.49, 4.62], [7.48, 8.81, 8.47], [0.06, 10.64, 3.58], [4.74, 4.47, 10.29], [4.39, 4.43, 6.78], [10.0, 7.23, 5.72], [8.18, 0.38, 1.74], [6.26, 7.06, 0.02], [6.95, 2.6, 2.74], [8.07, 2.44, 10.73], [9.99, 2.47, 3.4], [3.1, 6.25, 8.62], [0.06, 6.18, 0.97], [7.29, 3.27, 5.27]]}}, "density": {"method": "The volume that VASP's r²SCAN+rVV10 gave after the learned potential's quench.", "known_error": "It was 4% from the measured density (root mean square) in 45 oxide glasses and dense films.", "g_per_cm3": 7.37}, "thermal_conductivity": {"method": "Calculated by the harmonic theory of Allen and Feldman, in r²SCAN+rVV10 without spin, by our plane-wave PAW DFT code. That relaxed the cell's atoms again at its volume, to 0.003 eV/Å, and found its force constants by perturbation theory, at 500 eV and Γ. They were interpolated to 4×4×4 wavevectors, with the long-ranged forces of the Born charges. A mode's diffusivity sums its couplings to the others by the heat flux, and we gave that sum's delta function a Gaussian's standard deviation of 1.1 meV, which is four spacings of the lower half of the modes. The modes have Bose–Einstein statistics, and the structure is frozen at every temperature. Anharmonicity, the long free paths of sound waves, any electrons' heat and a film's interfaces are left out.", "known_error": "It usually reads low, and it failed its check on films. For about 55 bulk oxide glasses at room temperature, it gave a median 0.8 of the measured value, and 0.65 to 1.1 for eight in ten. About a quarter of those were measured as diffusivities, which we multiplied by our own heat capacities. For 19 oxide and nitride films the median was 0.8 too, but that range was 0.5 to 1.6, and it predicted the changes between one laboratory's films no better than assuming none. In–Zn and In–Ga–Zn oxides read 0.45 to 0.75, and no oxide of Hf or Zr could be checked. Other temperatures are nearly unchecked, and the cold values can be much lower still, as Si₃N₄'s was at 100 K.", "at_300_k_w_per_m_k": 0.738, "along_x_y_and_z_at_300_k_w_per_m_k": [0.733, 0.797, 0.684], "by_temperature_w_per_m_k": {"100 K": 0.361, "150 K": 0.498, "200 K": 0.604, "250 K": 0.682, "300 K": 0.738, "400 K": 0.809, "500 K": 0.849, "600 K": 0.873}}, "dielectric_response": {"method": "Perturbation theory in r²SCAN+rVV10 by our DFT code, on a shifted 2×2×2 mesh, with the ions' part from the harmonic modes at Γ. One soft mode can dominate that part in a cell.", "known_error": "These weren't themselves checked against measurements. In 356 oxide cells both constants were a median 2% above those of a method in VASP, whose static constant erred by about 25% against measured oxides. That one was 1.6 to 1.8 times too high for five of nine films with much La or Zr, and only 0.4 to 0.6 of the four highest measured constants, those of Nb₂O₅, SrTa₂O₆, LaLuO₃ and a bismuth borate.", "electronic_dielectric_constant": 3.95, "static_dielectric_constant": 18.8, "mean_born_charges_e": {"Al": 2.76, "Hf": 4.89, "La": 4.24, "O": -2.4}}, "run_times": ["r²SCAN+rVV10 relaxation, perturbation theory with a field and Allen–Feldman sums in our DFT code (100 atoms): 723 s on 16 vCPUs (AMD EPYC)."]}